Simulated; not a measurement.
{"film": "amorphous Ga–Zn oxide (Ga:Zn = 1:2)", "defect": "one added F", "series": "Added F atoms in amorphous Ga–Zn oxide (Ga:Zn = 1:2), from site to site", "method": "Plane-wave PAW DFT in our DFT code, at the one k-point (¼, ¼, ¼) and at the film's own fixed lattice. r²SCAN found the structures, with the middle of a smooth cutoff at 330 eV in the searches and then at 540 eV. HSE06, DD-PBE0 and HISS are single points at those structures, at 510 eV. DD-PBE0 has 1/ε∞ = 0.302 of exact exchange, by the film's calculated ε∞, and HISS is a double range-separated hybrid. An even number of electrons was relaxed without spin, and then tested for a lower magnetic state in r²SCAN, but not in the hybrids. \"HSE06, relaxed\" is no single point, but has each structure converged again in HSE06. At each charge DFT relaxed starting structures about the site. Where a first round of those gave a form of the wanted sort, with an even number of electrons, a learned potential proposed more. The lowest form of that sort was taken, which needn't be the lowest in the cell. Where hops were searched, it then settled, step by step, into any lower minimum that it reaches with its charge kept, either over less than 0.2 eV or, if that minimum is no hop away, by a way no higher than its lowest hop. The film wasn't annealed about it. Only the ion F⁻ was searched, between the film's atoms or in the place of an O that it pushes out. The first starts lay within about 3.5 Å of the chosen O, and were followed wherever they relaxed to. A formation energy has the Fermi level at the same method's conduction edge, counts F from ½F₂ at rest, and has Kumagai and Oba's correction for a charge's images. The edges are from a 2×2×2 mesh through Γ. Electrons that spread over more than a quarter of the atoms are the band's, and give no value. Atoms' charges and spins, lengths and harmonic wavenumbers are r²SCAN's, the last with all but the defect's own atoms held. A free energy adds the ideal gases, those atoms' modes and an O₂'s spin states, less the chosen O's three modes for each O of the film that those atoms include or replace, and no other change in the film's vibrations or edges. To see whether the glass itself had relaxed, each of r²SCAN's forms was undone and relaxed, which can miss a gain. A form one hop away wasn't, and may include one. It's the end of a hop that was recorded, and others may end lower. In, Ga and Zn count as bonded to O, F or N within 2.65, 2.35 and 2.5 Å, and to Cl within 0.35 more. Two anions are bonded within 2.1 Å, or 2.3 with Cl. A metal's count of O leaves out an added O₂. Its bond to O is broken or made if it passes that length by 0.15 Å on both sides. Coordinates are in Å from the middle of the defect's anions, or from the O that has most of a lone hole, as are a form's distances to the chosen site and to other forms. The film's change leaves out any atom that is added or taken out, with its bonds.", "film's_making": "The film is modelled by 7 cubic, periodic and stoichiometric cells of 156 atoms, with no surface and no hydrogen of their own. A learned potential cooled each from a melt, at 30 K/ps from 1,900 to 700 K, at no pressure. Most compositions were cooled more slowly, but those like this one then tend to crystallise. 1 more of this film's cells was dropped for beginning to crystallise. r²SCAN relaxed the cells to zero pressure, though a cube keeps a shear stress of about 1 GPa, and aged them: it put a vacancy (neutral, and +2) or a proton at each O, or a hydride beside each metal atom, relaxed, undid that and relaxed again, and kept any form that was over 0.04 eV lower with no O–O or metal–metal bond. A wider search can still find lower ones. A sputtered or ALD film isn't made so, and its structure may differ.", "known_errors": "At 30 sites of ten such defects in three compositions, r²SCAN's search was repeated with up to twice the starts and other random shakes. Of their 55 forms, 51 kept their energy within 0.05 eV. The other four differed by 0.3 to 0.5 eV (20 to 35% of r²SCAN's mean gap), two each way, so a search can miss a lower form. In cells four times as large, relaxed again in r²SCAN at the lower cutoff and with no new search, 55 formation energies moved by 0.13 eV, and 39 levels by 0.12 (root mean squares; both about 9% of that gap). Those of charged added O, of two holes and of two trapped electrons moved by up to 0.5. At the same structures, 16 r²SCAN levels differed in VASP by 0.04 eV, and 47 formation energies by 0.08 (root mean squares; 3 and 6% of that gap).", "lab_check": "No energy or level of this defect in an amorphous film was compared with a measurement, so those and their trends with composition are unchecked. In crystals, the enthalpies of making ZnF₂ and GaF₃ from their metals' oxides and F₂, with O₂ given off, were compared with measured ones, at 298 K and with r²SCAN's harmonic modes. HSE06's were 2.5% off (0.05 eV for each F; a root mean square), within our bar of 0.2 eV, r²SCAN's and DD-PBE0's 3%, and HISS's 6%. HSE06's gap of amorphous InGaZnO₄ is 21% under measured ones, and DD-PBE0's and HISS's are 8 to 9% over.", "cell": {"atoms": "Ga24 Zn48 O84", "side_Å": 12.61, "film's_density_g/cm³": 5.14}, "site": "cell 3, site 113, an O that was chosen at random, apart from its cell's others", "cell's_gap_eV": {"r²SCAN": 1.33, "HSE06": 2.56, "DD-PBE0": 3.78, "HISS": 3.45, "HSE06, relaxed": 2.59}, "calculated_static_permittivity_in_the_correction": 10.6, "charges": [{"charge": "−1", "starting_structures": "45", "it_is": "a fluoride ion", "its_anions": [{"atom": "F", "its_metals_(and_how_many_O_each_has)": "Ga at 1.92 Å (4 O), Zn at 2.25 Å (4 O), Zn at 2.31 Å (4 O)", "Bader_charge_e": -0.8}], "from_the_chosen_site_Å": 4.19, "film's_change": {"furthest_move": "O by 0.85 Å", "move_over_0.5_Å": "1 O and 2 Zn", "bonds_broken": "4 Zn–O", "bonds_made": "3 Zn–O"}, "atoms_within_3.5_Å_xyz": "F 0.00 0.00 0.00; Ga -0.75 1.21 -1.30; Zn -0.41 1.49 1.64; Zn -0.51 -1.92 -1.18; O -0.71 -0.35 -2.43; O -1.70 2.00 0.21; O -0.31 -0.13 2.75; Zn -0.70 -1.88 2.00; O 2.82 0.32 0.00; O 0.76 2.24 -1.59; O -0.22 -2.90 0.42; O -2.97 -0.54 -0.27; Zn 2.41 1.15 -1.58; O 1.28 2.37 1.63; Ga 2.75 1.32 1.53", "its_own_atoms'_wavenumbers_cm⁻¹": [398, 269, 189], "formation_energy_eV": {"r²SCAN": -3.08, "HSE06": -3.07, "DD-PBE0": -3.66, "HISS": -3.67, "HSE06, relaxed": -3.08}, "of_which_the_images'_correction_in_r²SCAN_eV": 0.1, "to_add_for_a_free_energy_eV": {"against": "1 bar of F₂", "100 °C": 0.32}}], "notes": ["At charge −1, this is the form into which it settled while its hops were searched, 0.04 eV under the first search's lowest in r²SCAN.", "At charge −1, the film doesn't go back once the defect is undone, but in r²SCAN stays 0.07 eV over where it began."], "note_on_the_runs": "A run of rough relaxations has up to four, with the time of all and the steps of the longest.", "run_times": ["rough r²SCAN relaxations of a search, in our DFT code, 15 runs (156 to 157 atoms): 56 to 1,482 s each on 4 vCPUs (AMD EPYC, Intel Xeon).", "relaxations with a learned potential, and not DFT (157 atoms): 5 s on one shared H100.", "r²SCAN relaxation and single point, in our DFT code, 4 runs (156 to 157 atoms): 141 to 214 s each on 8 vCPUs (AMD EPYC).", "single points in HSE06, DD-PBE0, HISS, with the search for lower states, in our DFT code, 3 runs (156 to 157 atoms): 38 to 52 s each on one H100.", "HSE06 relaxation and single point, in our DFT code, 3 runs (156 to 157 atoms): 20 to 29 s each on one H100.", "r²SCAN force constants by finite differences, in our DFT code, 3 runs (156 to 157 atoms): 242 to 310 s each on 8 vCPUs (AMD EPYC, AMD EPYC 9755, Intel Xeon).", "the molecule F₂ in each method, with its modes, in our DFT code (2 atoms): 195 s on 8 vCPUs (AMD EPYC).", "single points in r²SCAN, HSE06, DD-PBE0, HISS, with the search for lower states, in our DFT code (156 atoms): 112 s on one H100.", "single points in HSE06, with the search for lower states, in our DFT code (156 atoms): 38 s on one H100."]}